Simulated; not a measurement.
{"formula": "CsRb2CdBr5", "space_group": "I4/mcm", "property": "effective masses", "method": {"name": "r²SCAN+rVV10 without spin–orbit coupling or phonons, as the bare bands' conductivity masses, averaged over each edge's carriers at 300 K", "program": "The DFT code and BoltzTraP2 26.3.1", "known_error": "We have no test on bands as narrow as its holes', whose masses depend strongly on the functional, and whose real carriers often hop as small polarons, while in our tests the electrons' masses of 12 semiconductors were 8% off HSE06's."}, "notes": ["A carrier's mass is the harmonic mean over directions.", "The distance to the next band is the least at one k-point, among the states within 0.1 eV of the edge.", "A density-of-states mass gives the effective density of states at 300 K, and can lie under the conductivity mass where a band isn't parabolic.", "Coordinates of k are in the reciprocal axes of the conventional cell.", "The remaining notes are on the crystal's structure and ground state.", "The gap of a halide in r²SCAN+rVV10 is typically 25 to 35% too narrow, by our tests."], "structure": {"cell": {"a": 9.138, "c": 15.569}, "sites": [["Cs", "4a", 0, 0, 0.25], ["Rb", "8h", 0.1538, 0.6538, 0], ["Cd", "4b", 0, 0.5, 0.25], ["Br", "4c", 0, 0, 0], ["Br", "16l", 0.1552, 0.6552, 0.355]], "relaxed_in": "r²SCAN+rVV10", "starting_structure": "a calculated one from the Alexandria database"}, "values": {"electron_mass_mₑ": 0.49, "electron_masses_by_direction_mₑ": {"in the ab plane": 0.51, "along c": 0.44}, "electron_density_of_states_mass_mₑ": 0.47, "effective_density_of_conduction_states_at_300_K_per_cm3": 8.1e+18, "conduction_bottom_at": "Γ", "distance_to_the_next_conduction_band_eV": 0.95, "hole_mass_mₑ": 4.7, "hole_masses_by_direction_mₑ": {"in the ab plane": 6.4, "along c": 3.0}, "hole_density_of_states_mass_mₑ": 3.8, "effective_density_of_valence_states_at_300_K_per_cm3": 1.8e+20, "valence_top_at": "zone-boundary point k = (0, 0, 1)", "distance_to_the_next_valence_band_eV": 0.01}, "ground_state": {"method": "r²SCAN+rVV10", "program": "dft", "energy_above_hull_meV_per_atom": 12, "magnetic_order": "none"}, "run_times": {"this_property": ["r²SCAN+rVV10 single point with band energies, 5 runs (18 atoms, 16 k-points): from 9 s (bands at 18 k-points) to 71 s (bands at 320 k-points) on 16 vCPUs (Intel Xeon), summing to 3.3 min.", "BoltzTraP2, band interpolation and Boltzmann transport (18 atoms, 7 bands, 161 irreducible k-points): 3 s on 4 vCPUs (AMD EPYC).", "Together these used 53 vCPU-minutes."]}}